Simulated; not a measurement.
{"molecule": "SiH3(hfac)", "what": "The cross section and rate for the ionisation of (hexafluoroacetylacetonato)silane by electrons, with its polarisability, in the gas", "formula": "C5H4F6O2Si", "ligands": {"hfac": "hexafluoroacetylacetonato"}, "about": "Each species is calculated as one molecule in vacuum, in its lowest form found. Molecules are chosen to fill series, and some have never been made.", "series": ["The ions of Si(hfac)X3, in the gas", "The ions of SiH3X, in the gas"], "method": {"structure": "The lowest form found of the neutral, a singlet, from starts that the learned potential OrbMol-v2 proposed. It was relaxed in ωB97X-D3(BJ), in PySCF.", "cross_section": "The binary-encounter-Bethe (BEB) model of Kim and Rudd (Phys. Rev. A 50, 3954), a formula with no fitted constant, on the binding and kinetic energies of Hartree–Fock orbitals from PySCF 2.15.1. Those are in def2-TZVP. The level with the largest share (98%) of the orbital that ωB97X-D3(BJ)'s ion lacks is moved to ωB97M-V's vertical ionisation energy, as is any that lies above that, and the others keep Hartree–Fock's energies, which are often too deep. The rates depend strongly on those levels, so they're rougher than the peak. It's the total over all the ions that a collision gives, but leaves out excitation followed by autoionisation. Orbitals of like energies are listed together. Atoms beyond Ne have that basis uncontracted, and SBKJC core potentials, after Huo and Kim (Chem. Phys. Lett. 319, 576). Ionisation from those cores is left out.", "on_G₀W₀'s_levels": "The same sum, on ωB97X-D3(BJ)'s orbitals in that basis, with their binding energies from PySCF's G₀W₀ (density-fitted, by analytic continuation), and with no level moved. Each estimates a band of the photoelectron spectrum, without spin–orbit coupling, though beyond about 20 eV a real band often breaks up into satellites. Levels that DFT puts deeper than 40 eV only keep DFT's energies, and are marked so. A level's make-up is Löwdin's, in the free atoms' orbitals.", "dipole_and_polarisability": "ωB97M-V without its VV10 term, in PySCF, with all electrons in x2c-TZVPPall and diffuse functions. The polarisability is the electronic part alone, from the dipole in small static fields."}, "checks_against_measurements": ["On 13 measured peak cross sections of main-group molecules (etchants, CO2 and halides of Si, Ga, Ge and Sn), BEB on Hartree–Fock's levels is off by a mean of 1.54 Å² (20.6%), and it misses the limits that were set beforehand (20% in values, 50% in their differences, and 85% of those with the right sign). Its mean signed error is -9.8%, and its largest is 3.71 Å². Its differences between related molecules are 38% off, and 10 of the 11 that are clearly not zero have the right sign. On those 13, BEB on G₀W₀'s levels is off by 22.7%, and misses the limits too. On 7 more (alcohols, oxides of nitrogen and C2H2), which are too few to judge, the two are off by 12.5% and 20.6%, or 16.1% and 19.5% with a rough value for SiMe4.", "The rates, and the cross sections away from the peak, aren't checked.", "On 240 measured photoelectron bands up to 20 eV, of 50 small closed-shell molecules with no metal (matched in order), G₀W₀ is off by a mean of 0.24 eV (1.6%) and at most 1.0 eV, which passes the limit of 3% that was set beforehand. On 58 measured first bands of closed shells, many with heavy atoms, G₀W₀ is off by a mean of 0.15 eV (1.3%) and at most 0.5 eV, which passes the limit of 3% that was set beforehand. Radicals' aren't checked.", "On 16 measured polarisabilities (of hydrides, halides, three metallocenes and OsO4), ωB97M-V is off by a mean of 0.31 Å³ (3.6%), which passes the limit of 6% that was set beforehand, as do its trends. It had no case like this one, so this counts as unchecked."], "vertical_ionisation_energy_eV": {"ωB97M-V": 10.45, "PBE0-D3(BJ)": 10.32, "r²SCAN-D4": 10.08, "B2GP-PLYP-D3(BJ)": 10.6}, "Hartree–Fock_orbitals_[binding_eV,kinetic_eV,electrons]": [[11.2, 40.1, 2, "moved to the ionisation energy"], [12.9, 41.1, 2], [13.2, 50.5, 2], [13.7, 18.2, 2], [15.4, 54.9, 2], [16.0, 49.6, 2], [16.8, 51.2, 2], [17.4, 51.0, 2], [17.5, 67.8, 2], [18.3, 94.0, 4], [18.4, 57.4, 2], [18.7, 87.9, 8], [19.2, 60.7, 2], [19.7, 63.0, 2], [20.0, 80.8, 6], [20.1, 73.2, 2], [21.5, 63.4, 2], [22.6, 59.6, 2], [23.1, 72.7, 8], [24.2, 59.0, 2], [25.3, 67.7, 2], [27.4, 68.8, 2], [28.7, 62.6, 2], [30.8, 49.5, 2], [39.5, 71.0, 4], [45.1, 105.1, 8], [47.7, 91.1, 4], [309.1, 436.0, 6], [313.9, 436.5, 4], [561.0, 794.4, 4], [717.3, 1013.4, 12]], "BEB_cross_section_Å²": {"12 eV": 0.162, "15 eV": 0.795, "20 eV": 2.8, "30 eV": 8.3, "50 eV": 14.6, "70 eV": 17.2, "100 eV": 18.2, "200 eV": 16.3, "500 eV": 10.5, "1000 eV": 6.64}, "its_peak": {"eV": 105, "Å²": 18.2}, "BEB_rate_coefficient_for_Maxwellian_electrons_m³_per_s": {"kT = 2 eV": {"value": 1.3e-16, "with_the_methods'_highest_and_lowest_ionisation_energies": [1.2e-16, 1.5e-16]}, "kT = 3 eV": {"value": 1.3e-15, "with_the_methods'_highest_and_lowest_ionisation_energies": [1.3e-15, 1.4e-15]}, "kT = 5 eV": {"value": 1.1e-14, "with_the_methods'_highest_and_lowest_ionisation_energies": [1.1e-14, 1.2e-14]}, "kT = 10 eV": {"value": 8.1e-14, "with_the_methods'_highest_and_lowest_ionisation_energies": [8.1e-14, 8.2e-14]}}, "on_G₀W₀'s_levels": {"G₀W₀_levels_[binding_eV,kinetic_eV,electrons,make-up]": [[10.7, 45.4, 2, "55% C 2p, 35% O 2p"], [11.2, 66.2, 2, "63% O 2p"], [12.3, 36.9, 2, "41% H 1s, 28% O 2p"], [13.2, 19.4, 2, "54% H 1s, 31% Si 3p"], [13.8, 52.0, 2, "33% O 2p"], [14.9, 63.9, 2, "41% O 2p, 29% F 2p"], [15.1, 67.2, 2, "36% F 2p, 26% O 2p"], [15.3, 77.9, 2, "58% F 2p, 23% O 2p"], [15.7, 95.4, 4, "98% F 2p"], [15.8, 80.8, 2, "74% F 2p"], [16.3, 86.2, 6, "85% F 2p"], [16.4, 58.0, 2, "42% F 2p"], [16.6, 68.0, 2, "54% F 2p, 20% O 2p"], [17.3, 70.6, 2, "69% F 2p"], [17.3, 82.1, 6, "92% F 2p"], [17.4, 57.3, 2, "43% O 2p"], [17.9, 37.7, 2, "26% H 1s, 24% C 2p"], [18.8, 60.4, 2, "42% C 2p, 34% F 2p"], [20.7, 54.7, 2, "36% F 2p, 33% C 2p"], [20.7, 74.5, 8, "68% F 2p"], [21.6, 58.1, 2, "34% F 2p, 29% C 2p"], [22.6, 70.0, 2, "43% F 2p"], [24.2, 70.2, 2, "34% F 2p, 23% C 2s"], [25.1, 62.5, 2, "31% C 2p, 27% C 2s"], [26.4, 50.6, 2, "49% C 2s, 28% C 2p"], [33.4, 71.7, 4, "57% O 2s"], [38.6, 105.4, 8, "82% F 2s"], [40.1, 89.4, 4, "68% F 2s, 21% C 2s", "DFT's"], [282.7, 435.4, 6, "99% C 1s", "DFT's"], [287.1, 435.9, 4, "100% C 1s", "DFT's"], [524.4, 793.8, 4, "100% O 1s", "DFT's"], [675.3, 1012.8, 12, "100% F 1s", "DFT's"]], "BEB_cross_section_Å²": {"12 eV": 0.164, "15 eV": 1.05, "20 eV": 4.21, "30 eV": 10.9, "50 eV": 18.0, "70 eV": 20.6, "100 eV": 21.5, "200 eV": 18.9, "500 eV": 12.1, "1000 eV": 7.61}, "its_peak": {"eV": 100, "Å²": 21.5}, "BEB_rate_coefficient_for_Maxwellian_electrons_m³_per_s": {"kT = 2 eV": 1.7e-16, "kT = 3 eV": 1.8e-15, "kT = 5 eV": 1.6e-14, "kT = 10 eV": 1.1e-13}, "agreement": "Its first level, at 10.70 eV, is 2% above ωB97M-V's vertical ionisation energy. Its peak is 18% above that on Hartree–Fock's levels, and its rate at kT = 3 eV is 38% above theirs."}, "in_ωB97M-V": {"dipole_moment_D": 0.84, "mean_polarisability_Å³": 14.9}, "atoms_in_ωB97X-D3(BJ)_Å": "Si 0.000 0.000 0.000; H 1.265 0.415 -0.642; H -0.832 -0.910 -0.804; H -0.788 1.203 0.357; F 3.467 -4.486 0.732; C 3.484 -3.439 -0.115; F 4.678 -2.828 0.012; F 3.370 -3.896 -1.357; C 2.339 -2.450 0.243; O 1.454 -2.256 -0.563; C 2.433 -1.850 1.574; C 1.457 -1.069 2.088; C 1.550 -0.542 3.524; F 2.666 -0.950 4.145; F 1.546 0.802 3.517; F 0.497 -0.955 4.244; O 0.335 -0.678 1.514; H 3.294 -2.087 2.198", "run_times": ["ωB97X-D3(BJ) relaxations of a neutral species, with its vibrations, and its single points in four functionals and with spin–orbit coupling, and its ions at that structure, its Hartree–Fock orbitals and its dipole in small fields, in PySCF (18 atoms): 1,293 s on 16 vCPUs (Intel Xeon).", "ωB97X-D3(BJ) single points of a neutral and its cation, with the neutral's Hartree–Fock orbitals and G0W0 levels, in PySCF (18 atoms): 392 s on 16 vCPUs (Intel Xeon)."]}